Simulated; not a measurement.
{"formula": "Cr2VTe4", "space_group": "Cm", "property": "Bader charges", "method": {"name": "r²SCAN, with Bader's analysis of the density", "program": "our DFT code", "known_error": "In our tests on over 100 crystals, our DFT code's and VASP's mean charges of an element differed by 0.01 e in the median, and by about 0.3 e at most, in perchlorates, where our DFT code's match a calculation with all the electrons."}, "notes": ["Sites are numbered by element in the order of the structure's list, and are given only where an element's atoms differ by 0.05 e or more.", "A Bader charge is not an oxidation state: in a salt it's usually smaller, and in an alloy it also counts how the atoms share the space.", "Our own script averages the atoms' charges, and gives any maximum of the density on a bond between two like atoms of a non-metal or metalloid to those atoms.", "Electrons between the atoms, as in an electride, count as an atom's unless the density has a maximum there.", "The values leave out spin–orbit coupling.", "The remaining notes are on the crystal's structure and ground state.", "r²SCAN can give a metal moments that are too large, or that the real one lacks, and can choose the wrong order."], "caution": "The crystal's structure or ground state is in some doubt; see the notes after the results.", "structure": {"cell": {"a": 14.161, "b": 3.997, "c": 6.952, "beta": 117.6}, "sites": [["Cr", "2a", 0, 0, 0], ["Cr", "2a", 0.2618, 0, 0.2809], ["V", "2a", 0.5236, 0, 0.5677], ["Te", "2a", 0.1419, 0, 0.8324], ["Te", "2a", 0.3798, 0, 0.7339], ["Te", "2a", 0.6275, 0, 0.306], ["Te", "2a", 0.8954, 0, 0.2581]], "relaxed_in": "r²SCAN", "starting_structure": "a calculated one from the Alexandria database"}, "values": {"mean_charges_e": {"Cr": 0.98, "V": 1.11, "Te": -0.77}, "charges_of_unlike_sites_e": {"Te1": -0.74, "Te2": -0.73, "Te3": -0.79, "Te4": -0.81}, "mean_basin_volumes_Å3": {"Cr": 12.8, "V": 12.5, "Te": 34.1}}, "ground_state": {"method": "r²SCAN", "program": "our DFT code", "energy_above_hull_meV_per_atom": 21, "magnetic_order": "ferromagnetic"}, "notes_on_the_results": {"notes": ["The remaining notes are on the crystal's structure and ground state.", "Another structure of this formula, one from the Materials Project in space group C2/m, lies 19 meV per atom below the crystal."]}, "run_times": {"this_property": ["Our DFT code, r²SCAN single point with Bader charges (7 atoms, 512 k-points, spin-polarised): 67 s on 16 vCPUs (Intel Xeon)."]}}